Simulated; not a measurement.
{"formula": "Zr3Fe8Ge", "space_group": "R3m", "property": "magnetic moments under pressure", "method": {"name": "r²SCAN, from cells of slightly less and more volume with the shape and atoms relaxed, at 0 K", "program": "dft", "known_error": "In our tests of r²SCAN on three strongly magnetic metals, the net moment's fall with pressure was within 12% of the measured one in two of them, but three times too small in YFe₂, and in 29 crystals whose d ln m/d ln V was 1 or more, another meta-GGA found no magnetic order in half, and typically differed by a factor of two in the rest."}, "notes": ["The remaining notes are on the crystal's structure and ground state.", "r²SCAN puts the magnetic metals Cr, Fe and Co too low in energy beside many of their compounds, so one that has been made can seem unstable, most of all where that element is among its competing phases.", "r²SCAN can give a metal moments that are too large, or that the real one lacks, and can choose the wrong order."], "values": {"log_moment_slope_with_log_volume": 1.0, "hydrostatic_bulk_modulus_GPa": 145}, "structure": {"cell": {"a": 4.965, "c": 24.267}, "sites": [["Zr", "3a", 0, 0, 0], ["Zr", "3a", 0, 0, 0.1279], ["Zr", "3a", 0, 0, 0.5075], ["Fe", "3a", 0, 0, 0.3151], ["Fe", "3a", 0, 0, 0.8154], ["Fe", "9b", 0.1668, 0.8332, 0.3982], ["Fe", "9b", 0.1674, 0.8326, 0.8989], ["Ge", "3a", 0, 0, 0.6305]], "relaxed_in": "r²SCAN", "starting_structure": "a calculated one from the Alexandria database"}, "ground_state": {"method": "r²SCAN", "program": "dft", "energy_above_hull_meV_per_atom": 115, "magnetic_order": "ferrimagnetic"}, "notes_on_the_results": {"notes": ["With 2% less and more volume (steps of 0.02 in ln V), and the shape and atoms relaxed, in the same magnetic order, the pressure changes by +3.02 and −2.79 GPa, which is a bulk modulus of 145 GPa. Each 1% of volume changes a by 0.33% and c by 0.34%.", "The integral of the spin density's size, which is 2.08 μB per atom, changes by −2.04% when squeezed and by +1.94% when stretched, so d ln m/d ln V is 1.00. The net moment changes by −0.128 and +0.103 μB per formula unit."]}, "run_times": {"this_property": ["r²SCAN relaxation in a fixed cell, 5 runs (12 atoms, 500 k-points, spin-polarised): from 26 s to 2.0 min (both of those: 4 steps) on 16 vCPUs, summing to 4.9 min."]}}